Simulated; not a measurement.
{"material": "amorphous Ge₃₃Si₁₈Ga₇Se₄₂", "family": "chalcogenide glasses", "design": {"Ge": 33, "As": 0, "Sb": 0, "Si": 18, "Ga": 7, "chalcogens": {"Se": 100}}, "nominal_atomic_percent": {"Ge": 33, "Si": 18, "Ga": 7, "Se": 42.0}, "method": "A learned potential (a NEP fitted to r²SCAN-D3) cooled 16 melts of about 400 atoms from 1400 K at 0.5 K/ps in LAMMPS. The melts were cooled under 0.1 GPa, which was then released. The densities and neighbours are the potential's, at 300 K, over the 16 that stayed amorphous. The mean coordination counts an atom's neighbours, which lie within 1.18 times the sum of the covalent radii. The neighbours are counted in the same way. The rest are means over small cells, which the potential quenched faster. r²SCAN-D3 in the DFT code relaxed the atoms without spin, in a cell whose volume the potential had set, and HSE06 was run on the result. A gap lies between a cell's highest filled and lowest empty levels at Γ. The gap without tail states leaves about four orbitals per hundred atoms out of each band. The formation energy is from the elements' crystals, with no correction. The quench is many orders of magnitude faster than any real melt's, and the glass has no hydrogen or pores, so a deposited film may be denser or lighter. This composition may crystallise or unmix when it is really melted. In tests r²SCAN-D3 lowered the potential's resting cells by 20 to 75 meV/atom, so the potential's structures are approximate.", "check_against_measurements": {"summary": "This method's density was compared with 44 bulk chalcogenide glasses. It was 5% low on average and 12% low at worst, and a change between any two was off by 4.4% (root mean square). Between like glasses of one series it did no better than keeping the volume of an atom constant. The error follows the composition, for a reason that is unchecked. Ge–As–Se glasses with at most 25% Ge and at least 60% Se were 6 to 10% too light and GeS₂ 12%, while selenides with 33 to 40% Ge were within 2%, glasses with Ga within about 3%, and tellurides 0 to 5% too light. The number density is the same quantity over the known mean mass, so it has the same errors. No deposited film was compared, and nor was any gap, formation energy or coordination number.", "properties": {"density": {"bar": "met", "least_change_taken_as_resolved": "13%"}, "number density": {"bar": "met", "least_change_taken_as_resolved": "13%"}}}, "density_g_per_cm3": {"mean": 4.222, "standard_error": 0.009}, "atoms_per_nm3": {"mean": 37.911, "standard_error": 0.084}, "mean_coordination": {"mean": 3.223, "standard_error": 0.007}, "formation_energy_ev_per_atom": {"mean": -0.139, "standard_error": 0.005}, "r2scan_gap_ev": {"mean": 0.579, "standard_error": 0.078}, "r2scan_gap_without_tail_states_ev": {"mean": 1.485, "standard_error": 0.043}, "hse06_gap_ev": {"mean": 0.848, "standard_error": 0.085}, "hse06_gap_without_tail_states_ev": {"mean": 1.873, "standard_error": 0.053}, "each_glass_density_g_per_cm3": [4.191, 4.248, 4.241, 4.255, 4.187, 4.193, 4.292, 4.252, 4.237, 4.232, 4.236, 4.216, 4.22, 4.243, 4.174, 4.14], "neighbours": {"Ga": {"Ga": {"number": 0.027, "distance_angstrom": 2.414}, "Ge": {"number": 0.868, "distance_angstrom": 2.486}, "Si": {"number": 0.342, "distance_angstrom": 2.422}, "Se": {"number": 2.734, "distance_angstrom": 2.486}}, "Ge": {"Ga": {"number": 0.184, "distance_angstrom": 2.486}, "Ge": {"number": 1.876, "distance_angstrom": 2.51}, "Si": {"number": 0.556, "distance_angstrom": 2.419}, "Se": {"number": 1.169, "distance_angstrom": 2.505}}, "Si": {"Ga": {"number": 0.133, "distance_angstrom": 2.422}, "Ge": {"number": 1.019, "distance_angstrom": 2.419}, "Si": {"number": 0.628, "distance_angstrom": 2.361}, "Se": {"number": 2.22, "distance_angstrom": 2.31}}, "Se": {"Ga": {"number": 0.456, "distance_angstrom": 2.486}, "Ge": {"number": 0.918, "distance_angstrom": 2.505}, "Si": {"number": 0.951, "distance_angstrom": 2.31}}}, "small_cells": {"asked": 6, "relaxed": 6, "with_hse06": 6, "whose_relaxation_ended_early": 0, "with_crystalline_order": 0}, "run_times": ["a learned potential's quench at 0.5 K/ps in LAMMPS, 4 melts to a run, 4 runs (400 atoms): 8,409 to 8,988 s each on 4 vCPUs (AMD EPYC).", "a learned potential's quench of 6 small cells in LAMMPS (79 atoms): 345 s on 4 vCPUs (AMD EPYC).", "r²SCAN-D3 relaxation, 6 runs (77 to 83 atoms): 91 to 182 s each on 16 vCPUs (AMD EPYC, Intel Xeon).", "r²SCAN-D3 single point, 6 runs (77 to 83 atoms): 9 to 17 s each on 16 vCPUs (AMD EPYC, Intel Xeon).", "HSE06 single point, 6 runs (77 to 83 atoms): 28 to 36 s each on 16 vCPUs (AMD EPYC)."]}